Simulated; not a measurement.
{"formula": "BaCaMnSe3", "space_group": "Cmcm", "property": "lattice thermal conductivity", "of": {"temperature_K": 300}, "method": {"name": "harmonic phonons by finite displacements in r²SCAN+rVV10", "program": "Our DFT code for the forces and phonopy 4.13 for the interpolation, with our own scripts for the force constants and sums", "known_error": "In our tests of r²SCAN, 11 of 136 crystals with a measured structure had an imaginary mode, and in 7 crystals whose lowest mode was at 20i to 73i cm⁻¹, VASP's lay within 9 cm⁻¹ of it."}, "notes": ["Its magnetic state has less symmetry than its space group, as has any distortion that comes with it, which can split modes, and where it makes two kinds of one named point, the softer is listed.", "Wavevectors q are in the reciprocal axes of the conventional cell. After ≡ comes the shortest equivalent one.", "The remaining notes are on the crystal's structure and ground state.", "Without a U, the gap in r²SCAN+rVV10 of a compound with moments on an open d shell can be several times too narrow.", "r²SCAN+rVV10 can choose the wrong magnetic order, or give one to a crystal that really has none."], "values": {"conductivity_W_per_m_K": null}, "structure": {"cell": {"a": 4.281, "b": 14.117, "c": 10.916}, "sites": [["Ba", "4c", 0, 0.2519, 0.25], ["Ca", "4a", 0, 0, 0], ["Mn", "4c", 0, 0.5313, 0.25], ["Se", "4c", 0, 0.9307, 0.25], ["Se", "8f", 0, 0.3635, 0.5675]], "relaxed_in": "r²SCAN+rVV10", "starting_structure": "a calculated one from the Open Quantum Materials Database"}, "ground_state": {"method": "r²SCAN+rVV10", "program": "our DFT code", "energy_above_hull_meV_per_atom": 24, "magnetic_order": "antiferromagnetic"}, "notes_on_the_results": {"notes": ["No conductivity was calculated, since the Boltzmann equation needs every phonon to be real.", "There are imaginary modes at 1 of the 8 wavevectors that were calculated. The lowest calculated mode is 17i cm⁻¹ at the zone-boundary point q = (1, 0, 0) ≡ (0, 1, 0). It has 44% of its kinetic energy on Se and 42% on Ba, and moves the atoms mostly along c. Ba moves furthest. So the crystal would probably distort at 0 K, unless zero-point motion prevents it. Heat can make such a structure stable, which harmonic phonons can't show."]}, "run_times": {"this_property": ["Our DFT code, r²SCAN+rVV10 single point, 97 runs (spin-polarised): from 30 s (24 atoms, 48 k-points) to 2.4 min (48 atoms, 24 k-points) on 16 vCPUs, summing to 1.9 h.", "Our DFT code, PBEsol+U single point (24 atoms, 20 k-points, spin-polarised): 29 s on 4 vCPUs (AMD EPYC).", "Our DFT code, PBEsol+U single point (24 atoms, 60 k-points, spin-polarised): 22 s on 16 vCPUs (AMD EPYC).", "Our DFT code, PBEsol+U relaxation (24 atoms, 20 k-points, spin-polarised, 6 steps): 22 s on 16 vCPUs (AMD EPYC).", "Our DFT code, PBEsol+U single point with band energies, 3 runs (24 atoms, 60 k-points, spin-polarised): from 27 s (bands at 9 k-points) to 70 s (bands at 69 k-points) on 16 vCPUs (AMD EPYC), summing to 2.5 min.", "Our DFT code, PBEsol+U DFPT permittivity and Born charges with their ground state (24 atoms, 24 k-points, further k-points of its own for the field's response, spin-polarised): 1.9 min on 16 vCPUs (AMD EPYC).", "phonopy, phonon spectrum and thermal properties from given force constants (12 atoms): 3 s on 4 vCPUs (AMD EPYC).", "phonopy, phonon density of states from given force constants (12 atoms): 2 s on 4 vCPUs (AMD EPYC).", "Together these used 32 vCPU-hours."]}}